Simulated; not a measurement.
{"formula": "Mg3HgO4", "space_group": "Cmmm", "property": "refractive index and optical absorption", "method": {"name": "r²SCAN by independent particles, moved to HSE06's gap, without excitons, local fields, phonons or spin–orbit coupling", "program": "dft", "known_error": "In our tests on 54 crystals with direct gaps over 1.2 eV, it missed the refractive index measured below the gap by 3% on average, while Abbe numbers were about a quarter too high, and absorption near the edge was often only half the measured."}, "notes": ["If p, d or f levels of Hg form a band edge, spin–orbit coupling mixes them, which can brighten a weak or forbidden transition, though not one that parity forbids, and can shrink the spread between polarisations.", "The onsets share the error of HSE06's gap. In our tests on 150 semiconductors to which it gave 1 to 4 eV, HSE06 missed the measured gap by 0.3 eV on average, and was up to about 1 eV too narrow in ionic ones.", "The remaining notes are on the crystal's structure and ground state.", "The gap in r²SCAN is typically 20 to 30% too narrow, by our tests."], "values": {"refractive_index_at_long_wavelengths": 1.99, "electronic_permittivity": 3.94, "refractive_index_at_589_nm": 2.05, "refractive_index_at_589_nm_by_polarisation": {"along a": 2.1, "along b": 2.05, "along c": 2.0}, "birefringence_at_long_wavelengths": 0.076, "birefringence_at_589_nm": 0.1, "abbe_number": null, "onset_of_direct_absorption_at_1_per_μm_eV": 3.07, "onset_above_band_gap_eV": 0.93, "onset_of_direct_absorption_at_10_per_μm_eV": 3.83, "direct_absorption_at_589_nm_per_μm": 0, "efficiency_of_an_ideal_solar_cell_0.5_μm_thick_by_direct_absorption_percent": 3.7}, "structure": {"cell": {"a": 6.297, "b": 8.805, "c": 3.1}, "sites": [["Mg", "2a", 0, 0, 0], ["Mg", "4f", 0.25, 0.25, 0.5], ["Hg", "2b", 0.5, 0, 0], ["O", "4h", 0.2184, 0, 0.5], ["O", "4i", 0, 0.2371, 0]], "relaxed_in": "r²SCAN", "starting_structure": "a guess, made by putting other elements into a known structure and scaling its cell"}, "ground_state": {"method": "r²SCAN", "program": "dft", "energy_above_hull_meV_per_atom": 171, "magnetic_order": "none"}, "notes_on_the_results": {"notes": ["Every transition is moved up by 0.90 eV, which makes the least direct gap 2.57 eV, as in HSE06. The band gap in HSE06 is 2.14 eV, and without phonons nothing is absorbed between the two.", "The transition across r²SCAN's least direct gap, at Γ, is forbidden or nearly so: its Kane energy 2|p|²/m is under 0.01 eV. The first transition at that point whose mean Kane energy is 1 eV or more lies 0.95 eV higher.", "Direct absorption that is under 1 per μm, but can still matter in a thick piece, begins at the least direct gap of 2.57 eV.", "Some polarisation reaches 1 per μm at 2.95 eV, and at 3.33 eV all of them do, a spread of 0.38 eV. By axis, it is first reached at 2.95 eV along a, 3.11 eV along b and 3.33 eV along c.", "Up to 10 eV, the mean ε₂, smoothed, has peaks of 2.4 at 4.8 eV, 3.5 at 7.6 eV and 3.1 at 9.8 eV.", "The mean index rises by 0.0615 from 656 to 486 nm, for an Abbe number of 17.1, which doesn't count, since the crystal absorbs at or near those wavelengths.", "Sunlight (AM1.5G) offers 11.7 mA/cm² above the band gap of 2.14 eV, of which a film 500 nm thick on a mirror, with no reflection at its front, absorbs 2.3 by direct transitions. With only the radiative loss of a perfect absorber with that gap, a film's efficiency would be 3.7%. With so indirect a gap a real film also absorbs with a phonon's help, as silicon does, and could be far more efficient.", "Spin–orbit coupling, which is left out, narrows the band gap by 0.05 eV, but hardly changes the least direct one."]}, "run_times": {"this_property": ["HSE06 single point with band energies (8 atoms, 225 k-points, bands at 4 k-points): 22 s on 16 vCPUs (AMD EPYC).", "r²SCAN single point with independent-particle optics, 2 runs (8 atoms, 225 k-points): 9 s (1 k-point for the optics, 12 empty bands) and 3.3 min (22 empty bands) on 4 vCPUs (AMD EPYC).", "Together these used 20 vCPU-minutes."]}}